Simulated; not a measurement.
{"formula": "GdScV2O8", "space_group": "I-4m2", "property": "effective masses", "method": {"name": "r²SCAN without spin–orbit coupling or phonons, as the bare bands' conductivity masses, averaged over each edge's carriers at 300 K", "program": "The DFT code and BoltzTraP2 26.3.1", "known_error": "We have no test on magnets or on bands as narrow as its holes', whose masses depend strongly on the functional, and whose real carriers often hop as small polarons."}, "notes": ["A carrier's mass is the harmonic mean over directions.", "The distance to the next band is the least at one k-point, among the states within 0.1 eV of the edge.", "A density-of-states mass is that of one band with both spins which would hold as many carriers.", "Spin–orbit coupling on its heavy atoms can change the masses markedly.", "The moments are held in their order, which a real crystal may have lost at 300 K. Another order, even of nearly the same energy, can halve or double a heavy mass.", "The remaining notes are on the crystal's structure and ground state.", "In a wide-gap oxide of Ti, V, Nb, Ta, Mo or W, the gap in r²SCAN is typically 0 to 15% below the measured edge of absorption, by our tests.", "r²SCAN can choose the wrong magnetic order, or give one to a crystal that really has none."], "caution": "The crystal's structure or ground state is in some doubt; see the notes after the results.", "structure": {"cell": {"a": 7.018, "c": 6.208}, "sites": [["Gd", "2a", 0, 0, 0], ["Sc", "2c", 0, 0.5, 0.25], ["V", "2b", 0, 0, 0.5], ["V", "2d", 0, 0.5, 0.75], ["O", "8i", 0.1924, 0, 0.6695], ["O", "8i", 0.3192, 0, 0.0678]], "relaxed_in": "r²SCAN", "starting_structure": "a calculated one, made by putting other elements into a structure from the Materials Project or the Crystallography Open Database and relaxing it with the learned potential PET-OMat"}, "values": {"electron_mass_mₑ": 1.2, "electron_masses_by_direction_mₑ": {"in the ab plane": 1.4, "along c": 0.95}, "electron_density_of_states_mass_mₑ": 0.83, "effective_density_of_conduction_states_at_300_K_per_cm3": 1.9e+19, "conduction_bottom_at": "Γ", "distance_to_the_next_conduction_band_of_its_spin_eV": 0.66, "distance_to_the_conduction_bottom_of_the_other_spin_eV": 0.04, "hole_mass_mₑ": 4.7, "hole_masses_by_direction_mₑ": {"in the ab plane": 4.0, "along c": 7.4}, "hole_density_of_states_mass_mₑ": 5.9, "effective_density_of_valence_states_at_300_K_per_cm3": 3.6e+20, "valence_top_at": "Γ", "distance_to_the_next_valence_band_of_its_spin_eV": 0.01, "distance_to_the_valence_top_of_the_other_spin_eV": 0.01}, "ground_state": {"method": "r²SCAN", "program": "dft", "energy_above_hull_meV_per_atom": 26, "magnetic_order": "ferromagnetic", "kind_of_order_is_decided_in_this_method": false}, "notes_on_the_results": {"notes": ["The remaining notes are on the crystal's structure and ground state.", "The magnetic order is undecided, since the lowest states are too close to rank with confidence."]}, "run_times": {"this_property": ["r²SCAN single point with band energies, 5 runs (12 atoms, 256 k-points, spin-polarised): from 18 s (bands at 228 k-points) to 51 s (bands at 320 k-points) on 16 vCPUs, summing to 3.1 min.", "BoltzTraP2, band interpolation and Boltzmann transport (12 atoms, 13 bands, 489 irreducible k-points): 9 s on 4 vCPUs (AMD EPYC).", "Together these used 50 vCPU-minutes."]}}